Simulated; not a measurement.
{"formula": "YMg11Pt", "space_group": "C2/m", "property": "optical response and colour of a metal", "method": {"name": "r²SCAN", "program": "dft", "known_error": "In our tests on 21 metals, its reflectance near 633 nm missed the measured one by 4 percentage points in the median, but by 19 to 28 in copper, TiN and AuAl₂, and in an earlier test by 38 in VN."}, "notes": ["The spectrum is that of independent particles, without local fields or spin–orbit coupling. The free electrons' damping isn't calculated, but taken as 0.1 eV. The transitions between bands are smeared by 0.1 eV, and their lifetimes, which would smooth peaks and dips, are left out.", "A reflectance is a flat surface's at normal incidence, and the colour is that of its mirror reflection in daylight. They and ε are means over polarisations. The film is free-standing and has that mean ε, and the sunlight is AM1.5G. The sphere is far smaller than the wavelength, and a value for a range is a mean over photon energy.", "The lowest plasmon is taken as the first energy at which ε₁ rises through zero with an ε₂ under 2, or under 5 if that zero is sharp. The strongest peak of energy loss can lie far higher. Over 8 eV ε₁ often grazes zero, so the plasmon can be many eV wide, and another zero could have counted. Its energy hasn't been tested against measurement."], "values": {"unscreened_plasma_energy_of_free_electrons_eV": 4.63, "least_unscreened_plasma_energy_over_polarisations_eV": 4.49, "polarisation_of_plasmon_and_onset": "none, as they are those of the mean ε", "lowest_plasmon_eV": 11.21, "interband_onset_eV": null, "reflectance_percent": {"450 nm": 72, "550 nm": 69, "633 nm": 71, "650 nm": 72}, "permittivity_at_633_nm": {"ε1": -15, "ε2": 19}, "interband_ε2": {"0.5 eV": 104, "0.75 eV": 64, "1 eV": 42, "1.25 eV": 30, "1.5 eV": 27, "2 eV": 18, "3 eV": 8.0, "5 eV": 2.3}, "plasmonic_quality_−ε1/ε2_at_633_nm": 0.82, "colour_CIELAB": {"L*": 87, "a*": 1, "b*": -2, "C*": 2}, "sunlight_absorbed_by_an_opaque_piece_percent": 26, "daylight_through_a_10_nm_film_percent": 22, "width_of_hyperbolic_range_eV": 0.0, "absorption_of_a_small_sphere_in_water_um2_per_um3": {"400 to 700 nm": 14, "700 to 1350 nm": 3.6}, "mean_interband_ε2_from_800_to_2500_nm": 49}, "structure": {"cell": {"a": 5.677, "b": 14.228, "c": 7.571, "beta": 111.11}, "sites": [["Y", "2a", 0, 0, 0], ["Mg", "2c", 0, 0, 0.5], ["Mg", "4e", 0.25, 0.25, 0], ["Mg", "8j", 0.0962, 0.3983, 0.2184], ["Mg", "8j", 0.1949, 0.1666, 0.3603], ["Pt", "2d", 0, 0.5, 0.5]], "relaxed_in": "r²SCAN", "starting_structure": "a guess, made by putting other elements into a known structure and scaling its cell"}, "ground_state": {"method": "r²SCAN", "program": "dft", "energy_above_hull_meV_per_atom": 36, "magnetic_order": "none"}, "notes_on_the_results": {"notes": ["The free electrons' plasma energy is 4.63 eV (4.9 perpendicular to the bc plane, 4.5 along b and 4.5 along c). With the transitions between bands, the lowest plasmon lies at 11.21 eV, where the mean ε₁ rises through zero and ε₂, with the free electrons' part, is 0.36.", "The mean ε₂ of the transitions between bands is already over 1 at 0.3 eV, the lowest energy that is looked at, so no onset is given. A clear window, in which it stays under 1 just above the plasmon, is looked for only where the plasmon lies under 5 eV.", "At 633 nm, depending on the polarisation, the reflectance runs from 69 to 73%, a contrast of 3 points by the unrounded values.", "The absorption of a small sphere of it in water has no strong, clear peak between 0.5 and 5 eV, but rises to 220 μm² per μm³ by 5 eV. The sphere's plasmon needs ε₁ near −3.5 and a small ε₂."]}, "run_times": {"this_property": ["r²SCAN single point with independent-particle optics (13 atoms, 240 k-points, 164 bands, k·p interpolation between the k-points): 66 s on 16 vCPUs (AMD EPYC)."]}}